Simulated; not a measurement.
{"property": "XPS core-level shifts at a defect", "host": "wurtzite GaN", "formula": "GaN", "space_group": "P6_3mc", "defect": "Si on a site of N", "symbol": "Si_N(-1)", "charge": -1, "series": ["Core-level shifts of Si in wurtzite GaN", "Core-level shifts of the host's atoms around a guest on a site of N in wurtzite GaN"], "method": "Every value is calculated by DFT, and not measured, in the plane-wave PAW program VASP 6.6.1. The cell has 156 sites, on a lattice from r²SCAN in our DFT code, with one mean-value k-point, a cutoff of 410 eV, a finer grid for the density than usual and the PAW files Ga_d_GW, N and Si_GW. The start is the lowest state of this charge in an earlier search of many sites, shapes and spins, in r²SCAN and HSE06. Its relaxation is in the meta-GGA r²SCAN, as a closed shell. That state's bonds, charges and core levels are used to choose at most three atoms, within 5.5 Å of the defect. On that structure, r²SCAN, the screened hybrid HSE06 and the GGA PBEsol give each one's binding energy as the difference of two total energies (ΔSCF), without and with a whole core hole. Its electron leaves the cell, the valence electrons relax, and the atoms and the other core electrons are held. The hole has no spin, and there is no spin–orbit coupling. Such an energy holds a constant of the PAW file, so only its shift is given, from a reference in the same supercell. Our own code aligns each cell with the perfect one by its far atoms' core levels, and takes out the potential of a charged defect's images, as Kumagai and Oba's point charges (Phys. Rev. B 89, 195205) in the crystal's calculated static permittivity. Bader charges are from critic2, with the smooth valence density summed in the whole density's basins, so they can differ from all-electron ones. The warm-ups start from neutral atoms' density, which in a charged cell draws a harmless warning from VASP's mixer (BRMIX).", "definitions": "A positive shift is to a higher binding energy. It's that between two peaks of one sample, with one Fermi level, in the limit of few defects. A defect that moves the Fermi level also moves all the peaks together, which isn't counted. A charged defect's own potential is counted, with no screening by free carriers or by a nearby defect of the other sign. The initial-state part is from the Kohn–Sham core level in the ground state, and the screening part is the rest, which is negative where the electrons screen the hole better than at the reference. The final state is the one that an SCF with a closed shell reached, and there are no satellites, widths or intensities. Few atoms lie beside a dilute defect, so a shift doesn't show that its peak could be seen. A small v is a vacancy.", "lab_check": "This method missed its lab check, whose mark was a mean miss of 25%. On 36 shifts of a host's atom with one or two known bonds changed, r²SCAN's mean miss was 0.63 eV, or 56% of the measured shifts' mean size (59% in HSE06 and 52% in PBEsol). Of the 34 that were measured at 0.3 eV or more, it gave 33 the right sign and 1 almost no shift, but it gave the smaller shift of Si–H in silicon the wrong sign. All are lines of O, C, Si, Ge or As, so no metal's line was checked, and none was measured at a lone defect in a bulk crystal. They are of the same bond at a surface, at an interface or in a film, where its strain, screening and charge differ. Our shift was too large in 13 of the 14 where our defect was charged (mostly O–H), and too small in 15 of the 22 where it was neutral. On 6 shifts between two forms of a guest, mostly in heavily doped or implanted samples, r²SCAN's mean miss was 2.55 eV (89%), with every sign right. Most of that miss is from two shifts in SiO₂ between forms of opposite charge, which it made about 2.5 times too large.", "known_error": "In our tests in r²SCAN, a cell about twice as large moved 35 shifts at 16 charged defects by a mean 0.02 eV (1.5% of their mean size) and at most 0.08, and 12 shifts at 6 neutral ones by a mean 0.04 eV (6%) and at most 0.15, at a deep defect in silicon. A cutoff of 600 eV with harder PAW files for the light elements moved 20 shifts by a mean 0.01 eV (0.7%). Like atoms' core levels in the perfect cells differ by up to 0.04 eV, and mostly by under 0.01, so a shift of under 0.1 eV means little. Searching 47 defects again, with three times the random moves, found a state that was over 0.1 eV lower at 5 of their 154 stable charges (3%), all in oxides.", "notes": ["In our tests on a few gas molecules, the frozen core of this PAW file for Si made Si 2p shifts about 10% larger than all-electron ΔSCF's in PySCF with bonds to F or Cl, and about 20% with bonds to O."], "lines": [{"line": "Si 2p", "atom": "Si1", "which": "the defect's own Si", "neighbours_in_r²SCAN": "4 Ga at 2.19 to 2.20 Å", "Bader_charge_in_r²SCAN_e": -0.16, "against": "the line of Si_Ga(+1) in the same crystal", "shift_eV": {"r²SCAN": -5.7, "HSE06": -5.77, "PBEsol": -5.24}, "agreement_between_methods": "The three methods agree on the sign. They span 0.53 eV, or 10% of their mean size.", "parts_in_r²SCAN_eV": {"initial_state": -4.95, "screening": -0.75}, "alignment_and_images_included_in_r²SCAN_eV": -0.61, "reference_sites_in_r²SCAN": [{"neighbours": "4 N at 1.78 to 1.79 Å", "Bader_charge_e": 3.04}]}, {"line": "Ga 2p", "atom": "Ga2", "which": "the Ga whose bonds the defect changes most, or one of several such, which is on or near a site of its own, 2.2 Å from the nearest part of the defect", "neighbours_in_r²SCAN": "3 N at 1.96 Å and 1 Si at 2.19 Å", "Bader_charge_in_r²SCAN_e": 1.08, "against": "the line of Ga in the perfect crystal", "shift_eV": {"r²SCAN": -1.0, "HSE06": -1.03, "PBEsol": -0.95}, "agreement_between_methods": "The three methods agree on the sign. They span 0.08 eV, or 8% of their mean size.", "parts_in_r²SCAN_eV": {"initial_state": -0.64, "screening": -0.36}, "alignment_and_images_included_in_r²SCAN_eV": -0.26, "reference_sites_in_r²SCAN": [{"neighbours": "4 N at 1.95 Å", "Bader_charge_e": 1.61}]}, {"line": "N 1s", "atom": "N9", "which": "of the N at and around the defect, the one with the largest initial-state shift, which is on or near a site of its own, 3.3 Å from the nearest part of the defect", "neighbours_in_r²SCAN": "4 Ga at 1.91 to 1.97 Å", "Bader_charge_in_r²SCAN_e": -1.61, "against": "the line of N in the perfect crystal", "shift_eV": {"r²SCAN": -0.58, "HSE06": -0.58, "PBEsol": -0.55}, "agreement_between_methods": "The three methods agree on the sign. They span 0.03 eV, or 5% of their mean size.", "parts_in_r²SCAN_eV": {"initial_state": -0.53, "screening": -0.05}, "alignment_and_images_included_in_r²SCAN_eV": -0.25, "reference_sites_in_r²SCAN": [{"neighbours": "4 Ga at 1.95 Å", "Bader_charge_e": -1.61}]}], "structure_in_r²SCAN": {"shape": "One Si lies on a 4-fold site of N, with 4 Ga at 2.19 to 2.20 Å.", "largest_force_eV_per_Å": 0.03, "triplet_above_the_closed_shell_at_this_structure_and_k_point_eV": 2.31, "nearest_and_most_shifted_atoms": {"columns": "atom, x, y and z (Å from the defect's middle), Bader charge (e), and initial-state shift (eV; Ga 2p, N 1s and Si 2p) from its own site in the perfect crystal, or for one of the defect's own atoms from its reference", "rows": ["Si1 0.000 0.000 0.000 -0.16 -4.95", "Ga2 -1.788 -1.025 0.745 +1.08 -0.64", "Ga3 0.005 2.062 0.745 +1.09 -0.64", "Ga4 1.789 -1.024 0.747 +1.09 -0.64", "Ga5 0.006 0.003 -2.199 +1.11 -0.62", "Ga6 0.001 0.000 3.180 +1.62 -0.25", "N7 1.659 -2.844 0.018 -1.61 -0.47", "N8 -1.663 -2.843 0.013 -1.61 -0.47", "N9 -1.642 -0.945 -2.695 -1.61 -0.53", "N10 -1.635 2.862 0.017 -1.61 -0.47", "N11 0.008 1.908 -2.689 -1.61 -0.52", "N12 1.654 -0.949 -2.690 -1.61 -0.52", "N13 1.648 2.858 0.024 -1.61 -0.47", "N14 -3.302 -0.010 0.017 -1.61 -0.45", "N15 3.305 -0.008 0.023 -1.61 -0.45", "N16 0.002 1.910 2.703 -1.61 -0.48", "N17 -1.655 -0.952 2.704 -1.61 -0.48"]}, "references": {"Si_Ga(+1)": "One Si lies on a 4-fold site of Ga, with 4 N at 1.78 to 1.79 Å."}, "primitive_cell_Å": ["3.1839 0.0000 0.0000", "-1.5920 2.7574 0.0000", "0.0000 0.0000 5.1846"], "supercell_matrix": [[3, -1, 1], [-2, -3, 2], [1, -2, -2]], "nearest_image_Å": 12.6}, "run_times": ["r²SCAN relaxation in VASP, with core levels and a triplet's single point, 2 runs (156 atoms): 995 to 1,761 s each on 16 vCPUs (AMD EPYC).", "r²SCAN relaxation of the perfect cell in VASP, with core levels (156 atoms): 701 s on 16 vCPUs (AMD EPYC).", "r²SCAN single point in VASP, and its Bader charges in critic2, 3 runs (156 atoms): 406 to 705 s each on 16 vCPUs (AMD EPYC).", "r²SCAN single points without a core hole and with each, in VASP, from a semilocal warm-up, 4 runs (156 atoms): 641 to 2,086 s each on 16 vCPUs (AMD EPYC).", "HSE06 single point without a core hole, in VASP, from a semilocal warm-up, 3 runs (156 atoms): 2,796 to 3,112 s each on 16 vCPUs (AMD EPYC).", "HSE06 single point with a core hole, in VASP, from a semilocal warm-up, 6 runs (156 atoms): 1,726 to 3,214 s each on 16 vCPUs (AMD EPYC, Intel Xeon).", "PBEsol single points without a core hole and with each, in VASP, from a semilocal warm-up, 4 runs (156 atoms): 357 to 1,311 s each on 16 vCPUs (AMD EPYC, Intel Xeon).", "PBEsol single point without a core hole, in VASP, from a semilocal warm-up (156 atoms): 181 s on 16 vCPUs (Intel Xeon)."]}